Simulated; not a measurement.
{"material": "amorphous Hf₆₅Al₃₅ oxide", "nominal_atomic_percent": {"Al": 12.39, "Hf": 23.01, "O": 64.6}, "how_its_cells_were_made": "The learned potential PET-MAD-S 1.6 cooled 6 melts of about 98 atoms (starting temperature 3900 to 4500 K) at 86 to 99 K/ps, with its pressure corrected to DFT's, to 45% of their starting temperature, and then to 300 K in a few ps. VASP, in r²SCAN+rVV10 without spin, then relaxed each glass's atoms and volume at 0 K. Springs kept the hot anions from pairing. So fast a quench leaves more disorder than a real glass has, and the composition may really crystallise or unmix.", "cell": "Number 3 of 6. One cell's values scatter about the glass's.", "atoms_in_the_cell": {"Al": 12, "Hf": 22, "O": 62}, "structure": {"method": "A learned potential's quench, last relaxed in r²SCAN+rVV10 by our DFT code.", "cubic_cell_side_angstrom": 10.304, "positions_angstrom": {"Al": [[3.89, 4.65, 4.22], [2.7, 5.3, 6.93], [4.3, 8.89, 0.26], [2.85, 10.25, 3.09], [8.18, 1.98, 3.63], [4.19, 6.0, 9.39], [2.25, 2.57, 4.97], [3.4, 1.08, 7.79], [8.45, 4.52, 8.94], [1.94, 7.78, 1.7], [1.71, 0.44, 0.09], [0.34, 5.83, 2.37]], "Hf": [[5.86, 5.62, 6.34], [8.18, 8.11, 4.31], [6.69, 4.24, 1.07], [8.29, 4.9, 3.85], [9.07, 9.7, 8.92], [3.31, 3.46, 1.41], [6.05, 1.63, 9.71], [1.27, 7.62, 4.9], [0.54, 2.61, 7.93], [5.91, 9.22, 7.84], [8.02, 1.88, 6.69], [0.21, 0.35, 5.35], [2.08, 8.44, 7.98], [9.62, 9.72, 1.89], [7.05, 7.3, 10.25], [1.18, 5.33, 9.77], [5.17, 1.92, 5.18], [5.98, 10.21, 2.51], [4.52, 8.75, 5.23], [5.05, 6.78, 2.57], [10.27, 2.94, 1.54], [8.91, 6.87, 7.16]], "O": [[5.18, 2.9, 1.01], [2.9, 8.65, 3.97], [7.35, 5.55, 7.79], [6.9, 0.82, 1.03], [6.18, 2.42, 6.83], [8.15, 3.26, 4.95], [10.21, 6.43, 5.72], [1.31, 9.25, 6.2], [4.35, 5.3, 7.67], [7.63, 8.17, 8.49], [9.16, 6.69, 3.08], [1.46, 9.52, 1.84], [3.93, 5.06, 2.49], [0.05, 8.33, 8.27], [3.58, 7.51, 1.26], [5.35, 4.06, 5.06], [5.81, 10.25, 6.07], [7.27, 3.31, 9.65], [2.56, 7.05, 6.41], [2.56, 4.43, 5.38], [9.77, 0.76, 7.43], [1.64, 4.27, 7.93], [1.84, 1.94, 1.14], [3.44, 2.9, 3.62], [8.11, 3.34, 2.26], [8.97, 3.34, 7.62], [5.58, 7.63, 6.59], [6.68, 5.55, 2.73], [8.61, 8.67, 0.44], [7.6, 6.26, 5.28], [4.03, 10.15, 1.65], [5.04, 7.64, 9.23], [8.57, 8.65, 6.14], [4.53, 6.39, 4.58], [1.72, 0.98, 4.08], [5.52, 5.8, 0.4], [7.92, 9.54, 2.93], [1.32, 4.49, 1.4], [10.19, 0.38, 0.06], [10.14, 4.3, 3.18], [10.18, 9.0, 3.96], [8.61, 0.86, 5.02], [7.38, 0.54, 8.34], [5.98, 8.35, 3.86], [8.09, 5.56, 0.21], [3.2, 4.65, 10.12], [9.81, 5.75, 8.6], [0.75, 2.34, 5.93], [2.6, 9.28, 9.81], [4.39, 0.26, 4.07], [2.47, 6.67, 8.9], [9.59, 1.33, 2.62], [10.13, 3.48, 9.89], [1.82, 1.15, 8.66], [5.31, 10.0, 9.57], [6.47, 1.58, 3.61], [5.97, 8.29, 1.34], [0.68, 6.85, 0.84], [4.31, 1.98, 8.92], [3.71, 9.61, 7.32], [1.62, 6.71, 3.14], [3.38, 1.86, 6.2]]}}, "density": {"method": "The volume that VASP's r²SCAN+rVV10 gave after the learned potential's quench.", "known_error": "It was 4% from the measured density (root mean square) in 45 oxide glasses and dense films.", "g_per_cm3": 7.96}, "thermal_conductivity": {"method": "Calculated by the harmonic theory of Allen and Feldman, in r²SCAN+rVV10 without spin, by our plane-wave PAW DFT code. That relaxed the cell's atoms again at its volume, to 0.003 eV/Å, and found its force constants by perturbation theory, at 500 eV and Γ. They were interpolated to 4×4×4 wavevectors, with the long-ranged forces of the Born charges. A mode's diffusivity sums its couplings to the others by the heat flux, and we gave that sum's delta function a Gaussian's standard deviation of 1.4 meV, which is four spacings of the lower half of the modes. The modes have Bose–Einstein statistics, and the structure is frozen at every temperature. Anharmonicity, the long free paths of sound waves, any electrons' heat and a film's interfaces are left out.", "known_error": "It usually reads low, and it failed its check on films. For about 55 bulk oxide glasses at room temperature, it gave a median 0.8 of the measured value, and 0.65 to 1.1 for eight in ten. About a quarter of those were measured as diffusivities, which we multiplied by our own heat capacities. For 19 oxide and nitride films the median was 0.8 too, but that range was 0.5 to 1.6, and it predicted the changes between one laboratory's films no better than assuming none. In–Zn and In–Ga–Zn oxides read 0.45 to 0.75, and no oxide of Hf or Zr could be checked. Other temperatures are nearly unchecked, and the cold values can be much lower still, as Si₃N₄'s was at 100 K.", "at_300_k_w_per_m_k": 0.847, "along_x_y_and_z_at_300_k_w_per_m_k": [0.805, 0.825, 0.912], "by_temperature_w_per_m_k": {"100 K": 0.357, "150 K": 0.522, "200 K": 0.66, "250 K": 0.767, "300 K": 0.847, "400 K": 0.95, "500 K": 1.01, "600 K": 1.04}}, "dielectric_response": {"method": "Perturbation theory in r²SCAN+rVV10 by our DFT code, on a shifted 2×2×2 mesh, with the ions' part from the harmonic modes at Γ. One soft mode can dominate that part in a cell.", "known_error": "These weren't themselves checked against measurements. In 356 oxide cells both constants were a median 2% above those of a method in VASP, whose static constant erred by about 25% against measured oxides. That one was 1.6 to 1.8 times too high for five of nine films with much La or Zr, and only 0.4 to 0.6 of the four highest measured constants, those of Nb₂O₅, SrTa₂O₆, LaLuO₃ and a bismuth borate.", "electronic_dielectric_constant": 3.98, "static_dielectric_constant": 16.4, "mean_born_charges_e": {"Al": 3.04, "Hf": 4.86, "O": -2.31}}, "run_times": ["r²SCAN+rVV10 relaxation, perturbation theory with a field and Allen–Feldman sums in our DFT code (96 atoms): 653 s on 16 vCPUs (AMD EPYC)."]}